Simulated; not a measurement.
{"formula": "V4Ru5In", "space_group": "P4/mmm", "property": "Bader charges", "method": {"name": "r²SCAN, with Bader's analysis of the density", "program": "our DFT code", "known_error": "In our tests on over 100 crystals, our DFT code's and VASP's mean charges of an element differed by 0.01 e in the median, and by about 0.3 e at most, in perchlorates, where our DFT code's match a calculation with all the electrons."}, "notes": ["Sites are numbered by element in the order of the structure's list, and are given only where an element's atoms differ by 0.05 e or more.", "A Bader charge is not an oxidation state: in a salt it's usually smaller, and in an alloy it also counts how the atoms share the space.", "Our own script averages the atoms' charges, and gives any maximum of the density on a bond between two like atoms of a non-metal or metalloid to those atoms.", "Electrons between the atoms, as in an electride, count as an atom's unless the density has a maximum there.", "The remaining notes are on the crystal's structure and ground state.", "r²SCAN can give a metal moments that are too large, or that the real one lacks, and can choose the wrong order."], "caution": "The crystal's structure or ground state is in some doubt; see the notes after the results.", "values": {"mean_charges_e": {"V": 1.14, "Ru": -0.99, "In": 0.38}, "charges_of_unlike_sites_e": {"Ru1": -1.09, "Ru2": -1.05, "Ru3": -0.89}, "mean_basin_volumes_Å3": {"V": 9.2, "Ru": 17.5, "In": 16.2}}, "structure": {"cell": {"a": 3.004, "c": 15.581}, "sites": [["V", "2g", 0, 0, 0.0962], ["V", "2g", 0, 0, 0.2907], ["Ru", "1c", 0.5, 0.5, 0], ["Ru", "2h", 0.5, 0.5, 0.1887], ["Ru", "2h", 0.5, 0.5, 0.3754], ["In", "1b", 0, 0, 0.5]], "relaxed_in": "r²SCAN", "starting_structure": "a calculated one from the Alexandria database"}, "ground_state": {"method": "r²SCAN", "program": "our DFT code", "energy_above_hull_meV_per_atom": 6, "magnetic_order": "ferromagnetic", "kind_of_order_is_decided_in_this_method": false}, "notes_on_the_results": {"notes": ["The remaining notes are on the crystal's structure and ground state.", "The magnetic order is undecided, since the lowest states are too close to rank with confidence."]}, "run_times": {"this_property": ["Our DFT code, r²SCAN single point with Bader charges (10 atoms, 676 k-points, spin-polarised): 30 s on 16 vCPUs (AMD EPYC)."]}}